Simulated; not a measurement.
{"formula": "BaAgScSe2S", "space_group": "Cmcm", "property": "Bader charges", "method": {"name": "r²SCAN, with Bader's analysis of the density", "program": "our DFT code", "known_error": "In our tests on over 100 crystals, our DFT code's and VASP's mean charges of an element differed by 0.01 e in the median, and by about 0.3 e at most, in perchlorates, where our DFT code's match a calculation with all the electrons."}, "notes": ["A Bader charge is not an oxidation state: in a salt it's usually smaller, and in an alloy it also counts how the atoms share the space.", "Our own script averages the atoms' charges, and gives any maximum of the density on a bond between two like atoms of a non-metal or metalloid to those atoms.", "The remaining notes are on the crystal's structure and ground state.", "r²SCAN puts Cu's and Ag's filled d levels too high, so such a compound's gap is typically 0.6 to 1.1 eV too narrow, and can close."], "values": {"mean_charges_e": {"Ag": 0.21, "Ba": 1.47, "Sc": 1.84, "Se": -1.17, "S": -1.18}, "mean_basin_volumes_Å3": {"Ag": 19.0, "Ba": 26.3, "Sc": 11.2, "Se": 32.4, "S": 25.7}}, "structure": {"cell": {"a": 4.128, "b": 13.906, "c": 10.249}, "sites": [["Ag", "4c", 0, 0.47, 0.25], ["Ba", "4c", 0, 0.7429, 0.25], ["Sc", "4a", 0, 0, 0], ["Se", "8f", 0, 0.3674, 0.0411], ["S", "4c", 0, 0.0711, 0.25]], "relaxed_in": "r²SCAN", "starting_structure": "a calculated one from the Open Quantum Materials Database"}, "ground_state": {"method": "r²SCAN", "program": "our DFT code", "energy_above_hull_meV_per_atom": 35, "magnetic_order": "none"}, "run_times": {"this_property": ["Our DFT code, r²SCAN single point with Bader charges (12 atoms, 144 k-points): 27 s on 4 vCPUs (AMD EPYC)."]}}